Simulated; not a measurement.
{"title": "CH₃Cl breaking its C–Cl bond, on a free monolayer of MoS₂, with one top S in 16 missing", "sort": "an etchant's dissociation", "process": "chemical etching, by neutral molecules or atoms in a vacuum, with no ions, light or solvent", "equation": "the surface + CH₃Cl(g) → CH₃ (near the surface, with no covalent bond to it) + Cl (on 3 Mo)", "notation": "A star marks an atom that is bound to the rest of the solid, a dot a dangling bond, and (g) one molecule or atom in the gas.", "surface": "a free monolayer of MoS₂, with one top S in 16 missing.", "molecules": ["CH₃Cl, chloromethane"], "series": [{"series": "A molecule breaks one of its bonds on a bare surface (the surface: a free monolayer of MoS₂, with one top S in 16 missing)", "what_changes": "the etchant", "here": "CH₃Cl"}, {"series": "A molecule breaks one of its bonds on a bare surface (the etchant: CH₃Cl)", "what_changes": "the surface and its site", "here": "a free monolayer of MoS₂, with one top S in 16 missing"}], "method": {"slab": "The sheet has the bulk crystal's lattice, and one atom is held so that it can't drift. For this record DFT relaxed all but the 1 held atoms of the slab's 47 (Mo₁₆S₃₁), in a periodic cell of 12.69 by 12.69 Å at 120° (1.40 nm²) that is 20 Å high. The cell's sides and the held atoms' places were set beforehand, with our DFT code, another plane-wave PAW code.", "dft": "Plane-wave PAW DFT in VASP 6.6.1, with a cutoff of 500 eV, a 2×2 mesh of k-points shifted from Γ by 0.5 and 0.5 of a step, Gaussian smearing of 0.01 eV and a dipole correction. Each gas is one molecule in a box, at the same cutoff. The PAW datasets are VASP's C_GW_new, Cl_h, H_GW, Mo_sv_GW and S_h, whose projectors are applied in real space on slabs. Structures were converged on r²SCAN+rVV10's own forces, to 0.03 eV/Å unless a doubt says otherwise, by our optimiser, in which a learned potential only chooses the next point. Each energy is then a single point from a fresh start, with its total moment held at a whole number. Where a closed shell on a slab had orbitals that polarise easily, or a narrow gap, a start with opposed moments was tried too, and a triplet if that won, if the gap was narrow or, in r²SCAN+rVV10, if one atom had filled and empty levels close together. A molecule with a small gap was tried at other total moments. Other methods began from r²SCAN+rVV10's moments, and on a slab kept an open shell's total. The lowest state is given, and that search can miss a lower one. The values in HSE06-D3(BJ), rev-vdW-DF2 and RPBE are such single points on r²SCAN+rVV10's structures, and not those methods' own minima or saddles. RPBE has no dispersion term, so can put a state that dispersion binds, as it does a large adsorbed molecule, far too high. Short launches in RPBE start each run, seed its spins, and print the charges of r²SCAN+rVV10's orbitals, which they then hold still. Their energies and forces, of which VASP can warn, aren't used. HSE06's exact exchange is on VASP's coarser grid (PRECFOCK = Fast), which by an estimate puts about 1% of such cases off by 0.02 to 0.05 eV, or over 10% of a small value.", "search": "Paths were searched with the potential PET-MAD (PET-MAD-S 1.6, learned from r²SCAN without spin), with D3(BJ) added. From 8 choices of reacting atoms it relaxed 102 poses with the bonds half made, tried to climb from 16 of them to saddles, and drove the bonds from 10 other starts, and found 10 paths, repeats included. The choices were of these sorts: with only Cl drawn to Mo; with Cl drawn to Mo and C to S; with Cl drawn to Mo and C to Mo. 2 of the lowest paths were then tried in DFT. The record gives one that runs downhill from the gas if there is one, and otherwise the lowest, preferring those without side reactions. Each saddle has a negative curvature in DFT, and was followed down on both sides. A lower path, or another reaction altogether, may exist. Any barrier between the gas and the path's start wasn't searched for in DFT. Beside those counts, a second search from 38 new starts, with another learned potential, offered DFT one further path. The lowest product was sought from poses of the whole gas, and then by 213 relaxations in another learned potential, with the fragments set down at random sites or as in like cases' products. DFT relaxed 4 of the forms that those searches gave. The times that are listed leave out those searches' runs on the potentials.", "zero_point_terms": "They are harmonic, from the vibrations of 10 atoms at and around the reacting bonds, with all the others held. DFT's are from central differences of 0.03 Å, which soften the turning of an X–H, so that a free H₂'s or HF's reads up to about 200i cm⁻¹. "}, "known_errors": ["This sort of step hasn't been checked against measurements. Where 17 saddles from the same search were set against experiments, mostly for small molecules on silicon and metals, r²SCAN+rVV10's energy from the gas was off by 0.38 eV on average (70% of their mean size), and too low in 16. These checks, and any counts of repeated searches, are from calculations in our DFT code, another code. The quickest 26 of 28 steps that were searched afresh in both codes had the same sort of outcome, though in one a search found only a part of the path. Their r²SCAN+rVV10 barriers and other energies differed by a mean 0.018 eV (under 2%), and by at most 0.05 eV but for two reaction energies (0.13 and 0.28 eV), whose searches probably found different products. The other 2 weren't compared.", "In a random 44 steps with a whole barrier, a harder search from another seed moved that by a mean 0.04 eV (3%), and lowered no highest saddle by over 0.05 eV, but in two it found only a barrier 0.3 or 0.5 eV (5 or 48%) higher. Of eight with a partial or stray path, it lowered one by 1.05 eV (75% of those barriers' mean). Of 11 with no barrier, it gave a saddle in one. ", "Energies are electronic ones, extrapolated to no smearing, with no zero-point, thermal or entropy terms and no spin–orbit coupling. They hold for this slab and coverage, and the slab's size wasn't varied for this case.", "The usual search tries only some starts, at nearby pairs of sites, so for a dissociation it can miss a much easier route, such as an attack from another side or by a farther atom."], "reacting_bonds": {"mechanism_searched": "One C–Cl bond parts. The halves were drawn towards open atoms of the surface, but are free to end anywhere, or to part further.", "site_and_mechanism": "with only Cl drawn to Mo", "bonds_to_break": ["Cl52–C48"], "pairs_that_the_search_drew_together": ["Mo20–Cl52"]}, "outcome": "One saddle was found on the path. The lowest product found with no other bond of the gas parted is CH₃ (on 1 S) + Cl (on 2 Mo).", "values": [{"quantity": "barrier", "definition": "The energy of the saddle less that of the path's start.", "eV": {"r²SCAN+rVV10": 0.79, "HSE06-D3(BJ)": 0.78, "rev-vdW-DF2": 0.65, "RPBE": 1.36}, "agreement": "The slab's 3 methods with dispersion span 0.14 eV, or 18% of r²SCAN+rVV10's value.", "zero_point_term_to_add_eV": {"r²SCAN+rVV10": -0.06}}, {"quantity": "saddle's energy from the gas", "definition": "The energy of the saddle less that of the reactants apart. It's negative where the saddle lies below the gas's level.", "eV": {"r²SCAN+rVV10": 0.51, "HSE06-D3(BJ)": 0.41, "rev-vdW-DF2": 0.37, "RPBE": 1.51}, "agreement": "The slab's 3 methods with dispersion agree on the sign, and span 0.14 eV, or 27% of r²SCAN+rVV10's value. RPBE, without dispersion, has the same sign as r²SCAN+rVV10.", "zero_point_term_to_add_eV": {"r²SCAN+rVV10": -0.06}}, {"quantity": "reverse barrier", "definition": "The energy of the saddle less that of the path's end.", "eV": {"r²SCAN+rVV10": 0.28, "HSE06-D3(BJ)": 0.36, "rev-vdW-DF2": -0.12, "RPBE": 0.08}, "agreement": "The slab's 3 methods with dispersion disagree on the sign, and span 0.48 eV, or 171% of r²SCAN+rVV10's value.", "zero_point_term_to_add_eV": {"r²SCAN+rVV10": 0.08}}, {"quantity": "largest rise", "definition": "Each method's own largest rise from one state to a later one, between the reactants and the products, among the states that it calculated. In r²SCAN+rVV10 it's from the path's start to the saddle.", "eV": {"r²SCAN+rVV10": 0.79, "HSE06-D3(BJ)": 0.78, "rev-vdW-DF2": 0.77, "RPBE": 1.51}, "agreement": "The slab's 3 methods with dispersion span 0.02 eV, or 3% of r²SCAN+rVV10's value.", "zero_point_term_to_add_eV": {"r²SCAN+rVV10": -0.06}}, {"quantity": "adsorption energy", "definition": "The energy of the path's start less that of the reactants apart. It's negative where the gas binds, before it reacts. Only places near the reacting sites were searched.", "eV": {"r²SCAN+rVV10": -0.29, "HSE06-D3(BJ)": -0.37, "rev-vdW-DF2": -0.28, "RPBE": 0.14}, "agreement": "The slab's 3 methods with dispersion agree on the sign, and span 0.09 eV, or 31% of r²SCAN+rVV10's value. RPBE, without dispersion, has the opposite sign to r²SCAN+rVV10.", "zero_point_term_to_add_eV": {"r²SCAN+rVV10": 0.0}}, {"quantity": "reaction energy", "definition": "The energy of the path's end less that of the reactants apart. It's negative where the step releases energy. The product is the minimum in which this path ends, and may not be the lowest.", "eV": {"r²SCAN+rVV10": 0.23, "HSE06-D3(BJ)": 0.05, "rev-vdW-DF2": 0.49, "RPBE": 1.43}, "agreement": "The slab's 3 methods with dispersion agree on the sign, and span 0.44 eV, or 191% of r²SCAN+rVV10's value. RPBE, without dispersion, has the same sign as r²SCAN+rVV10.", "zero_point_term_to_add_eV": {"r²SCAN+rVV10": -0.14}}, {"quantity": "reaction energy to the lowest product found", "definition": "The energy of the same bond's splitting, to the lowest product found, which DFT met as it tried other paths and adsorbed forms, and relaxed again. No path to that product was calculated. This case's series take this value. In it C48 is bonded to H49, H50, H51 and S33; Cl52 is bonded to Mo31 and Mo32.", "eV": {"r²SCAN+rVV10": -0.16, "HSE06-D3(BJ)": -0.51, "rev-vdW-DF2": -0.11, "RPBE": 1.1}, "agreement": "The slab's 3 methods with dispersion agree on the sign, and span 0.40 eV, or 250% of r²SCAN+rVV10's value. RPBE, without dispersion, has the opposite sign to r²SCAN+rVV10."}], "rate_constants": {"about": "log₁₀ of rates in s⁻¹ over one saddle at one site, by harmonic transition-state theory. Each takes its method's energies, and r²SCAN+rVV10's quantum vibrations of the atoms that the zero-point terms cover, with those under 50 cm⁻¹ raised to that. The spread is that of the methods with dispersion. It isn't the whole error, since tunnelling, other paths, anharmonic motion and the other atoms' entropy are left out. None is given where a barrier is too low for the theory, or from a molecule that the method binds by under 3kT. They haven't been checked against measurements, and aren't rates of growth or etching.", "tables": [{"of": "From the gas over the saddle. It's for a free site and an ideal gas at 1 Torr, and holds while adsorbed molecules mostly desorb again. None is given where they would mostly fill the site.", "rates": [{"celsius": 25, "log10_per_second": {"r²SCAN+rVV10": -6.2, "HSE06-D3(BJ)": -4.5, "rev-vdW-DF2": -3.9, "RPBE": -23.1}, "spread_in_decades": 2.3}, {"celsius": 250, "log10_per_second": {"r²SCAN+rVV10": -2.5, "HSE06-D3(BJ)": -1.5, "rev-vdW-DF2": -1.2, "RPBE": -12.1}, "spread_in_decades": 1.3}, {"celsius": 600, "log10_per_second": {"r²SCAN+rVV10": -0.3, "HSE06-D3(BJ)": 0.3, "rev-vdW-DF2": 0.5, "RPBE": -6.0}, "spread_in_decades": 0.8}]}, {"of": "From the path's start over the saddle. The molecule can desorb instead, so this doesn't rank gases by how readily they react.", "rates": [{"celsius": 25, "log10_per_second": {"r²SCAN+rVV10": -1.5, "HSE06-D3(BJ)": -1.3, "rev-vdW-DF2": 0.9, "RPBE": null}, "spread_in_decades": 2.4}, {"celsius": 250, "log10_per_second": {"r²SCAN+rVV10": 3.8, "HSE06-D3(BJ)": 3.9, "rev-vdW-DF2": 5.2, "RPBE": null}, "spread_in_decades": 1.4}, {"celsius": 600, "log10_per_second": {"r²SCAN+rVV10": 6.7, "HSE06-D3(BJ)": 6.7, "rev-vdW-DF2": 7.5, "RPBE": null}, "spread_in_decades": 0.8}]}, {"of": "Backwards from the path's end over the saddle.", "rates": [{"celsius": 25, "log10_per_second": {"r²SCAN+rVV10": 5.5, "HSE06-D3(BJ)": 4.1, "rev-vdW-DF2": null, "RPBE": 8.9}}, {"celsius": 250, "log10_per_second": {"r²SCAN+rVV10": 7.8, "HSE06-D3(BJ)": 7.0, "rev-vdW-DF2": null, "RPBE": 9.8}}, {"celsius": 600, "log10_per_second": {"r²SCAN+rVV10": 9.0, "HSE06-D3(BJ)": 8.5, "rev-vdW-DF2": null, "RPBE": 10.1}}]}]}, "states": {"about": "All of these are r²SCAN+rVV10's, unless a key names another method. An atom's number is its place in the cell, and a bonded neighbour is any atom within about 1.3 times the sum of the covalent radii, which at a saddle can be a mere contact. Energies count from the surface before the step, with any arriving gas far away. An imaginary wavenumber is from DFT's curvature along a direction that the optimiser's model gave, so its size is roughly a lower limit. Stiff vibrations are the harmonic ones above 1300 cm⁻¹, of the atoms around the reacting bonds alone. An atom's moment is that within its Voronoi cell. A slab's gap and edges are those of the whole thin slab at its k-points, surface states and underside included, so they aren't the material's own. Those points omit Γ, so they can overstate even the slab's gap, and serve only to compare states. Where a molecule has no bound empty level, its LUMO is a state of its box. The dipole is the whole cell's, and is positive where its positive end is on top. Bader's charges are from VASP's smooth valence density, in basins that critic2 found, and in tests lay up to 0.23 e from those of our DFT code (about 6% of Si's, and 10% of H's). ", "in_order": [{"state": "the surface before the step", "is": "a minimum", "bonded_neighbours_Å": {"Mo20": "S16 2.37, S4 2.39, S1 2.39, S33 2.39, S36 2.39"}, "bader_charges_e": {"Mo20": 1.14}, "gap_eV": {"r²SCAN+rVV10": 1.22, "HSE06-D3(BJ)": 1.68}, "band_edges_from_the_vacuum_eV": {"r²SCAN+rVV10": {"highest_filled": -6.07, "lowest_empty": -4.85}, "HSE06-D3(BJ)": {"highest_filled": -6.28, "lowest_empty": -4.6}}, "dipole_e_Å": 0.0}, {"state": "the arriving gas", "is": "a molecule of CH₃Cl", "lengths_Å": {"Cl52–C48": 1.78}, "stiff_vibrations_per_cm": [1367, 1470, 1471, 3061, 3165, 3166], "bonded_neighbours_Å": {"C48": "H49 1.09, H50 1.09, H51 1.09, Cl52 1.78", "Cl52": "C48 1.78"}, "bader_charges_e": {"C48": 0.17, "Cl52": -0.28}, "homo_lumo_gap_eV": {"r²SCAN+rVV10": 7.01, "HSE06-D3(BJ)": 7.53}}, {"state": "the path's start", "is": "a minimum", "energy_eV": -0.29, "lengths_Å": {"Cl52–C48": 1.79, "Mo20–Cl52": 4.31}, "stiff_vibrations_per_cm": [1361, 1463, 1465, 3058, 3160, 3167], "bonded_neighbours_Å": {"Mo20": "S16 2.37, S4 2.39, S1 2.39, S33 2.39, S36 2.40", "C48": "H51 1.09, H50 1.09, H49 1.09, Cl52 1.79", "Cl52": "C48 1.79"}, "bader_charges_e": {"Mo20": 1.14, "C48": 0.08, "Cl52": -0.29, "sum over the atoms from the gas": 0.0}, "gap_eV": {"r²SCAN+rVV10": 1.2, "HSE06-D3(BJ)": 1.65}, "dipole_e_Å": 0.22}, {"state": "the saddle", "is": "a saddle", "energy_eV": 0.51, "lengths_Å": {"Cl52–C48": 2.23, "Mo20–Cl52": 2.82}, "imaginary_wavenumber_per_cm": 267, "stiff_vibrations_per_cm": [1397, 1405, 3070, 3228, 3251], "bonded_neighbours_Å": {"Mo20": "S16 2.35, S1 2.38, S4 2.38, S33 2.41, S36 2.41, Cl52 2.82", "C48": "H49 1.08, H50 1.08, H51 1.08", "Cl52": "Mo31 2.53, Mo32 2.54, Mo20 2.82"}, "bader_charges_e": {"Mo20": 1.22, "C48": -0.14, "Cl52": -0.42, "sum over the atoms from the gas": -0.33}, "moments_muB": {"cell": 0.0, "Mo20": -0.27, "C48": 0.21}, "gap_eV": {"r²SCAN+rVV10": 0.77, "HSE06-D3(BJ)": 1.32}, "dipole_e_Å": 0.24, "other_bonds_since_the_reactants": "Mo31–Cl52 and Mo32–Cl52 formed"}, {"state": "the path's end", "is": "a minimum", "energy_eV": 0.23, "lengths_Å": {"Cl52–C48": 3.24, "Mo20–Cl52": 2.75}, "stiff_vibrations_per_cm": [1385, 1387, 3092, 3277, 3281], "bonded_neighbours_Å": {"Mo20": "S16 2.37, S1 2.37, S4 2.37, S36 2.41, S33 2.41, Cl52 2.75", "C48": "H49 1.08, H51 1.08, H50 1.08", "Cl52": "Mo32 2.49, Mo31 2.49, Mo20 2.75"}, "bader_charges_e": {"Mo20": 1.26, "C48": -0.12, "Cl52": -0.53, "sum over the atoms from the gas": -0.52}, "moments_muB": {"cell": 0.0, "C48": 0.69, "Mo20": -0.64, "Mo32": -0.12, "Mo31": -0.12}, "gap_eV": {"r²SCAN+rVV10": 0.48, "HSE06-D3(BJ)": 1.09}, "dipole_e_Å": 0.09, "other_bonds_since_the_reactants": "Mo31–Cl52 and Mo32–Cl52 formed"}]}, "structures": {"about": "Positions in Å of the reacting groups and the atoms that hold them, with the vacuum along +z. The minima and saddles are r²SCAN+rVV10's. The slab is periodic in its plane, so two bonded atoms may be printed a cell apart.", "the path's start": "S1 -4.76 11.91 6.05; S4 -3.19 9.18 6.06; S16 -6.36 9.17 6.00; Mo20 -4.82 10.06 7.57; Mo31 -6.36 7.39 7.57; Mo32 -7.90 10.05 7.57; S33 -4.82 11.84 9.17; S36 -3.28 9.16 9.17; C48 -7.41 8.13 12.52; H49 -8.39 8.06 12.06; H50 -6.95 7.15 12.61; H51 -7.48 8.61 13.50; Cl52 -6.37 9.14 11.48", "the saddle": "S1 -4.76 11.91 6.05; S4 -3.16 9.13 6.05; S16 -6.36 9.13 6.13; Mo20 -4.74 10.07 7.55; Mo31 -6.35 7.33 7.72; Mo32 -7.91 10.04 7.72; S33 -4.76 11.85 9.17; S36 -3.20 9.16 9.17; C48 -7.27 8.50 11.55; H49 -8.27 8.10 11.46; H50 -6.50 7.80 11.83; H51 -7.19 9.49 11.99; Cl52 -6.45 9.07 9.56", "the path's end": "S1 -4.76 11.91 6.05; S4 -3.15 9.13 6.05; S16 -6.36 9.14 6.15; Mo20 -4.71 10.09 7.57; Mo31 -6.37 7.29 7.69; Mo32 -7.97 10.05 7.69; S33 -4.76 11.87 9.18; S36 -3.18 9.15 9.18; C48 -8.01 8.16 12.12; H49 -8.93 7.61 11.99; H50 -7.08 7.63 12.24; H51 -8.05 9.24 12.24; Cl52 -6.47 9.07 9.42"}, "run_times": ["search for the step's paths with the learned potential PET-MAD and D3(BJ) (52 atoms): 1,068 s on 16 vCPUs (AMD EPYC).", "starts for a second search with the learned potential PET-MAD and D3(BJ) (52 atoms): 125 s on 8 vCPUs (AMD EPYC).", "searches for saddles and their ends with a learned potential, and not DFT (52 atoms): 45 s on one shared H100.", "single points on a second search's paths with the learned potential PET-MAD and D3(BJ) (52 atoms): 24 s on 4 vCPUs (AMD EPYC).", "r²SCAN+rVV10 relaxation in VASP, with the learned potential PET-MAD choosing the steps, 8 runs (47 to 52 atoms): 545 to 2,491 s each on 32 vCPUs (AMD EPYC, Intel Xeon).", "r²SCAN+rVV10 single point in VASP, after a rough start in RPBE, 14 runs (47 to 52 atoms): 1,491 to 4,738 s each on 32 vCPUs (AMD EPYC, Intel Xeon).", "r²SCAN+rVV10 relaxation of a molecule in VASP, with the learned potential PET-MAD choosing the steps (5 atoms): 103 s on 8 vCPUs (AMD EPYC).", "r²SCAN+rVV10 single point of a molecule in VASP, after a rough start in RPBE (5 atoms): 135 s on 8 vCPUs (AMD EPYC).", "r²SCAN+rVV10 search for saddles and their ends in VASP, with the learned potential PET-MAD choosing the steps, 2 runs (52 atoms): 37,266 to 44,268 s each on 32 vCPUs (AMD EPYC).", "rev-vdW-DF2 single point in VASP, after a rough start in RPBE, 3 runs (47 to 52 atoms): 839 to 1,146 s each on 16 vCPUs (AMD EPYC).", "RPBE single point in VASP, after a rough start in RPBE, 3 runs (47 to 52 atoms): 626 to 1,399 s each on 16 vCPUs (AMD EPYC).", "HSE06-D3(BJ) single point in VASP, after a rough start in RPBE, 5 runs (47 to 52 atoms): 4,076 to 6,167 s each on 32 vCPUs (AMD EPYC).", "rev-vdW-DF2 single point of a molecule in VASP, after a rough start in RPBE (5 atoms): 41 s on 8 vCPUs (AMD EPYC).", "RPBE single point of a molecule in VASP, after a rough start in RPBE (5 atoms): 19 s on 8 vCPUs (AMD EPYC).", "HSE06-D3(BJ) single point of a molecule in VASP, after a rough start in RPBE (5 atoms): 31 s on 8 vCPUs (AMD EPYC).", "rev-vdW-DF2 single point in VASP, after a rough start in RPBE, 2 runs (52 atoms): 531 to 1,202 s each on 32 vCPUs (AMD EPYC).", "RPBE single point in VASP, after a rough start in RPBE, 2 runs (52 atoms): 327 to 778 s each on 32 vCPUs (AMD EPYC).", "r²SCAN+rVV10 force constants by finite differences in VASP, 4 runs (47 to 52 atoms): 2,500 to 12,726 s each on 32 vCPUs (AMD EPYC, Intel Xeon).", "r²SCAN+rVV10 force constants by finite differences in VASP (5 atoms): 600 s on 8 vCPUs (AMD EPYC)."]}